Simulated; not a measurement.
{"fragment": "W(C6H6)2", "formula": "WC12H12", "abbreviations": {"C6H6": "benzene, C6H6"}, "face": "W(110)", "about": "Part of a network of reactions for the thermal atomic layer deposition of W on itself. The slab was cut from the crystal at rev-vdW-DF2's lattice (a = 3.172 Å), and is 6.7 Å thick, with its lowest 50% of atoms held. In rev-vdW-DF2's tests of this slab with Cl, CO and an adatom, a finer k-mesh than the energies' moved an energy of adsorption by up to 0.04 eV (2.1%), a wider cell (where the site was the same) by 0.010 eV (0.5%), and more held layers by 0.02 eV (0.8%), where the percentages are of those energies' mean size.", "method": "Plane-wave PAW DFT. rev-vdW-DF2 made the structures and vibrations, from starts that learned potentials proposed, and r²SCAN+rVV10, optB88-vdW and RPBE are single points on those structures. optB88-vdW is close kin to rev-vdW-DF2, so their agreement shows little, and RPBE has no dispersion, so it binds large fragments too weakly. A star marks what is adsorbed. Each fragment is alone in its cell on a clean face, where a film that grows is crowded and rough. Energies are electronic, with no zero-point energy unless they say so. The slab is W100, with its lowest 50 atoms held, in a cell of 1.78 nm² by 25 Å, with a dipole correction. Its k-mesh is 2×2 shifted for structures and 3×3 shifted for energies, which are extrapolated from a Gaussian smearing of 0.2 eV. Each energy had a search for lower electronic states. rev-vdW-DF2's also tested for a magnet, and the other methods have spin only where it found one. Free molecules and solids were relaxed in rev-vdW-DF2 too, in cells and meshes of their own, and each method has one cutoff for them and the slab. Atoms count as bonded within 1.22 times the sum of their covalent radii plus 0.1 Å, and hollows of different stacking aren't told apart. Wavenumbers are with the slab held still, so by the reduced mass the stretch of a bond to one of its atoms is too low, by up to about half where that atom is much the lighter.", "search": "The learned potential PET-MAD relaxed 112 starts, which were made by bringing the free molecule down onto the face, so a form that lies behind a barrier isn't among them. It then tried 96 changes to the lowest. Another learned potential relaxed 144 more starts. DFT relaxed 4 of the proposed structures. Its metal stayed off the slab. ", "known_errors": ["Against 9 binding energies of H, O and small molecules on Ru, Rh and Ir, derived from measurements, the mean absolute error was 0.33 eV (29% of the mean size) in rev-vdW-DF2, 0.49 (43%) in r²SCAN+rVV10, 0.33 (29%) in optB88-vdW and 0.29 (25%) in RPBE. In rev-vdW-DF2, all of them were too strong. RPBE's error is mostly that of NH₃ and two alkanes, which it binds too weakly or not at all. In rev-vdW-DF2, 7 differences between them of over 0.2 eV (0.61 on average) were 25% off, and 100% had the right sign. So rev-vdW-DF2 missed our pass mark (0.2 eV and 25%, with differences under 50% off and 85% right in sign). Trends between faces are barely tested. No measured case had a halogen, a precursor or a large ligand, or was on Mo or a compound.", "In all 26 whole reactions that were checked against tabulated enthalpies (of metal halides, carbonyls and RuO₄), all four methods put the way from the gaseous precursor to the film too far uphill, by a mean 1.6 to 1.9 eV a molecule (47% to 57% of the mean size). Their spread doesn't show this error, and how it's shared among the steps is unknown.", "A random 75 early fragments were searched again, about three times as hard and from another seed. In rev-vdW-DF2 that found a state over 0.1 eV lower (3% of a mean formation energy) in 6 of them, by at most 0.8 eV. The larger ones among them had had about 50 to 65 starts on PET-MAD, where later ones have 112."], "adsorption_energy_eV": {"reaction": "W(C6H6)2(g) → W(C6H6)2*", "rev-vdW-DF2": -1.89, "r²SCAN+rVV10": -2.2, "optB88-vdW": -1.69, "RPBE": -0.03, "range": "2.17 eV, 149% of their mean size (0.51 eV without RPBE)", "signs": "too near zero to tell"}, "formation_energy_eV": {"reaction": "W(solid) + 12 CH4(g) → W(C6H6)2* + 18 H2(g)", "rev-vdW-DF2": 13.33, "r²SCAN+rVV10": 14.91, "optB88-vdW": 13.48, "RPBE": 16.84, "range": "3.51 eV, 24% of their mean size (1.58 eV without RPBE)", "signs": "agree"}, "desorption": {"about": "Whole, by detailed balance with an ideal gas, assuming that every collision sticks with no barrier, on 15 sites a nm². It may react sooner. The adsorbate's atoms vibrate harmonically on a rigid slab, with imaginary modes and those under 50 cm⁻¹ raised to that, which understates the entropy of what is loosely bound.", "°C": [200, 300, 400], "rev-vdW-DF2_zero_point_change_on_adsorbing_eV": -0.15, "free_energy_of_adsorption_at_10_Pa_eV": {"rev-vdW-DF2": [-0.74, -0.5, -0.25], "r²SCAN+rVV10": [-1.06, -0.81, -0.57], "optB88-vdW": [-0.55, -0.3, -0.05]}, "log10_rate_constant_per_s": {"rev-vdW-DF2": [-4.3, -0.8, 1.7], "r²SCAN+rVV10": [-7.7, -3.6, -0.7], "optB88-vdW": [-2.2, 1.0, 3.2], "range": [5.5, 4.6, 3.9]}, "unbound_at_this_structure_or_too_weakly_bound_for_a_rate_in": ["RPBE"]}, "in_rev-vdW-DF2": {"bonded": "C to 1 W (×5); C to 3 W", "bonds_to_the_slab_Å": {"C14–W(s)": [2.29], "C16–W(s)": [2.4, 2.55, 2.55], "C18–W(s)": [2.29], "C20–W(s)": [2.62], "C22–W(s)": [2.33], "C24–W(s)": [2.6]}, "own_bonds_Å": {"W1–C2": 2.2, "W1–C4": 2.29, "C2–C4": 1.44, "W1–C6": 2.26, "C4–C6": 1.42, "W1–C8": 2.24, "C6–C8": 1.44, "W1–C10": 2.28, "C8–C10": 1.43, "W1–C12": 2.27, "C2–C12": 1.44, "C10–C12": 1.42, "W1–C14": 2.25, "W1–C16": 2.58, "C14–C16": 1.5, "W1–C18": 2.25, "C16–C18": 1.5, "W1–C20": 2.32, "C18–C20": 1.46, "W1–C22": 2.28, "C20–C22": 1.47, "W1–C24": 2.33, "C14–C24": 1.47, "C22–C24": 1.47}, "bader_charge_e": -0.66, "bader_charges_e": {"W1": 1.32, "C2": -0.16, "C4": -0.12, "C6": -0.14, "C8": -0.16, "C10": -0.12, "C12": -0.14, "C14": -0.37, "C16": -0.34, "C18": -0.36, "C20": -0.23, "C22": -0.33, "C24": -0.24}, "work_function_eV": {"clean": 5.04, "with_it": 4.03}, "d_band_centre_of_the_bonded_atoms_when_clean_eV": 0.01, "largest_move_of_a_slab_atom_Å": 0.11, "wavenumbers_cm-1": "28 31 42 75 77 89 118 143 176 191 230 290 307 341 351 362 369 449 459 500 520 525 578 589 605 655 663 665 779 785 800 810 829 833 838 857 860 881 889 901 949 961 987 991 996 999 1045 1067 1095 1112 1115 1162 1231 1284 1287 1298 1315 1326 1364 1395 1407 1417 1449 2689 3009 3010 3043 3048 3067 3083 3085 3090 3097 3102 3106", "poses_and_their_eV_above_it_on_the_structures_mesh": [["C to 1 W (×5); C to 3 W", 0.0], ["C to 1 W (×2); C to 2 W (×4)", 0.17], ["C to 1 W (×4); C to 2 W (×2)", 0.51]], "structure_Å": "W1 0.00 0.00 4.08; C2 -1.03 0.83 5.85; H3 -1.88 1.51 5.85; C4 -1.24 -0.59 5.91; H5 -2.26 -0.99 5.91; C6 -0.14 -1.47 5.80; H7 -0.31 -2.55 5.73; C8 1.20 -0.95 5.72; H9 2.04 -1.63 5.61; C10 1.41 0.46 5.81; H11 2.43 0.85 5.73; C12 0.32 1.35 5.88; H13 0.48 2.43 5.89; C14 1.27 0.64 2.34; H15 2.25 1.06 2.59; C16 1.11 -0.79 1.89; H17 1.99 -1.42 2.19; C18 -0.19 -1.41 2.34; H19 -0.25 -2.47 2.60; C20 -1.39 -0.57 2.31; H21 -2.36 -1.01 2.56; C22 -1.26 0.89 2.40; H23 -2.11 1.50 2.71; C24 0.08 1.50 2.30; H25 0.17 2.56 2.55; W(s) 1.34 1.00 0.08; W(s) -0.49 -1.60 0.08; W(s) 2.31 -1.63 -0.01; W(s) -1.46 1.03 0.09"}, "run_times": ["a search for a fragment's poses with the learned potential PET-MAD (125 atoms): 1,020 s on 16 vCPUs (AMD EPYC).", "relaxations with a learned potential, and not DFT (125 atoms): 22 s on one shared H100.", "rev-vdW-DF2 relaxation of a slab, 5 runs (100 to 125 atoms): 89 to 1,586 s each on 16 vCPUs (AMD EPYC, Intel Xeon).", "rev-vdW-DF2 single point on a slab, with a search for lower electronic states, 3 runs (100 to 125 atoms): 66 to 2,934 s each on 16 vCPUs (AMD EPYC, Intel Xeon).", "r²SCAN+rVV10 single point on a slab, with a search for lower electronic states, 2 runs (100 to 125 atoms): 385 to 633 s each on 16 vCPUs (AMD EPYC, Intel Xeon).", "optB88-vdW single point on a slab, with a search for lower electronic states, 2 runs (100 to 125 atoms): 130 to 532 s each on 16 vCPUs (AMD EPYC, Intel Xeon).", "RPBE single point on a slab, with a search for lower electronic states, 2 runs (100 to 125 atoms): 108 to 159 s each on 16 vCPUs (AMD EPYC, Intel Xeon).", "rev-vdW-DF2 force constants of an adsorbate by finite differences in the DFT code, 5 runs (125 atoms): 1,273 to 5,482 s each on 16 vCPUs (AMD EPYC, Intel Xeon)."]}